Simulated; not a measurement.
{"material": "amorphous Al₅₄Hf₂₅La₂₁ oxide", "nominal_atomic_percent": {"Al": 20.57, "Hf": 9.52, "La": 8.0, "O": 61.9}, "how_its_cells_were_made": "The learned potential PET-MAD-S 1.6 cooled 6 melts of about 98 atoms (starting temperature 4000 to 4400 K) at 89 to 96 K/ps, with its pressure corrected to DFT's, to 45% of their starting temperature, and then to 300 K in a few ps. VASP, in r²SCAN+rVV10 without spin, then relaxed each glass's atoms and volume at 0 K. Springs kept the hot anions from pairing. So fast a quench leaves more disorder than a real glass has, and the composition may really crystallise or unmix.", "cell": "Number 6 of 6. One cell's values scatter about the glass's.", "atoms_in_the_cell": {"Al": 20, "Hf": 9, "La": 8, "O": 60}, "structure": {"method": "A learned potential's quench, last relaxed in r²SCAN+rVV10 by our DFT code.", "cubic_cell_side_angstrom": 10.674, "positions_angstrom": {"Al": [[9.13, 2.23, 5.89], [7.54, 1.82, 3.42], [8.18, 10.02, 1.43], [2.15, 3.44, 9.89], [10.06, 1.32, 3.1], [6.91, 4.63, 4.57], [6.09, 4.56, 2.16], [5.54, 7.18, 0.79], [3.32, 9.13, 1.98], [9.31, 5.74, 5.01], [8.43, 2.48, 0.87], [5.59, 8.97, 6.44], [2.0, 6.38, 9.28], [6.76, 3.62, 9.78], [0.66, 7.84, 1.08], [7.76, 8.41, 10.16], [7.91, 4.22, 7.12], [4.42, 1.92, 9.3], [9.99, 2.47, 9.14], [8.56, 6.51, 1.85]], "Hf": [[7.52, 0.62, 8.56], [3.79, 6.46, 4.44], [10.25, 9.51, 8.67], [9.31, 5.7, 9.17], [2.05, 8.65, 6.76], [5.85, 9.59, 3.81], [1.69, 1.17, 7.03], [8.29, 8.02, 6.65], [3.25, 5.42, 1.25]], "La": [[4.9, 1.4, 1.63], [0.22, 8.81, 4.11], [1.14, 0.53, 0.67], [4.23, 9.59, 9.14], [5.09, 2.05, 6.18], [4.96, 5.75, 8.02], [0.24, 4.42, 2.5], [1.38, 4.42, 6.62]], "O": [[7.08, 9.2, 5.4], [10.14, 2.39, 0.25], [9.27, 5.46, 0.45], [9.74, 10.45, 2.27], [2.77, 4.79, 8.94], [8.46, 8.14, 1.07], [1.56, 10.13, 8.37], [1.87, 6.83, 0.29], [2.09, 7.67, 5.03], [5.97, 10.58, 7.47], [5.5, 5.47, 3.78], [0.19, 9.02, 10.52], [7.75, 2.14, 7.06], [4.49, 3.9, 1.7], [1.44, 10.35, 5.71], [2.84, 2.55, 6.06], [4.21, 7.59, 1.92], [3.62, 1.16, 8.0], [1.59, 8.94, 2.14], [0.48, 6.02, 8.55], [5.65, 0.88, 10.0], [6.63, 9.43, 2.09], [8.56, 3.87, 5.39], [6.96, 3.6, 0.84], [0.14, 2.25, 6.26], [8.45, 9.78, 7.61], [6.76, 6.16, 1.52], [3.22, 2.18, 10.53], [0.99, 1.73, 2.67], [10.38, 6.95, 2.29], [2.91, 7.52, 8.34], [6.31, 7.63, 7.33], [9.85, 0.81, 8.6], [1.13, 2.57, 8.76], [6.58, 3.29, 3.44], [9.08, 2.74, 2.58], [0.25, 5.12, 4.77], [8.76, 7.65, 8.93], [6.28, 4.37, 6.26], [8.3, 5.53, 3.5], [6.13, 0.92, 4.15], [8.92, 1.17, 4.49], [7.5, 1.11, 1.71], [9.52, 3.89, 8.14], [8.65, 5.93, 6.75], [8.01, 2.34, 9.71], [2.54, 5.61, 3.07], [7.32, 4.95, 8.79], [3.54, 5.51, 6.11], [3.37, 10.2, 0.57], [4.63, 6.01, 10.51], [10.61, 8.39, 7.02], [4.07, 10.26, 3.09], [4.91, 8.11, 4.84], [5.34, 3.3, 8.78], [6.04, 8.25, 10.17], [1.74, 4.22, 0.71], [3.91, 9.36, 6.79], [9.19, 7.55, 4.89], [8.16, 10.13, 10.24]]}}, "density": {"method": "The volume that VASP's r²SCAN+rVV10 gave after the learned potential's quench.", "known_error": "It was 4% from the measured density (root mean square) in 45 oxide glasses and dense films.", "g_per_cm3": 5.76}, "thermal_conductivity": {"method": "Calculated by the harmonic theory of Allen and Feldman, in r²SCAN+rVV10 without spin, by our plane-wave PAW DFT code. That relaxed the cell's atoms again at its volume, to 0.003 eV/Å, and found its force constants by perturbation theory, at 500 eV and Γ. They were interpolated to 4×4×4 wavevectors, with the long-ranged forces of the Born charges. A mode's diffusivity sums its couplings to the others by the heat flux, and we gave that sum's delta function a Gaussian's standard deviation of 1.3 meV, which is four spacings of the lower half of the modes. The modes have Bose–Einstein statistics, and the structure is frozen at every temperature. Anharmonicity, the long free paths of sound waves, any electrons' heat and a film's interfaces are left out.", "known_error": "It usually reads low, and it failed its check on films. For about 55 bulk oxide glasses at room temperature, it gave a median 0.8 of the measured value, and 0.65 to 1.1 for eight in ten. About a quarter of those were measured as diffusivities, which we multiplied by our own heat capacities. For 19 oxide and nitride films the median was 0.8 too, but that range was 0.5 to 1.6, and it predicted the changes between one laboratory's films no better than assuming none. In–Zn and In–Ga–Zn oxides read 0.45 to 0.75, and no oxide of Hf or Zr could be checked. Other temperatures are nearly unchecked, and the cold values can be much lower still, as Si₃N₄'s was at 100 K.", "at_300_k_w_per_m_k": 0.834, "along_x_y_and_z_at_300_k_w_per_m_k": [0.836, 0.826, 0.84], "by_temperature_w_per_m_k": {"100 K": 0.37, "150 K": 0.538, "200 K": 0.668, "250 K": 0.764, "300 K": 0.834, "400 K": 0.925, "500 K": 0.977, "600 K": 1.01}}, "dielectric_response": {"method": "Perturbation theory in r²SCAN+rVV10 by our DFT code, on a shifted 2×2×2 mesh, with the ions' part from the harmonic modes at Γ. One soft mode can dominate that part in a cell.", "known_error": "These weren't themselves checked against measurements. In 356 oxide cells both constants were a median 2% above those of a method in VASP, whose static constant erred by about 25% against measured oxides. That one was 1.6 to 1.8 times too high for five of nine films with much La or Zr, and only 0.4 to 0.6 of the four highest measured constants, those of Nb₂O₅, SrTa₂O₆, LaLuO₃ and a bismuth borate.", "electronic_dielectric_constant": 3.58, "static_dielectric_constant": 15.0, "mean_born_charges_e": {"Al": 2.81, "Hf": 4.6, "La": 4.13, "O": -2.18}}, "run_times": ["r²SCAN+rVV10 relaxation, perturbation theory with a field and Allen–Feldman sums in our DFT code (97 atoms): 593 s on 16 vCPUs (AMD EPYC)."]}